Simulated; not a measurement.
{"formula": "AlNbO4", "space_group": "F-43m", "property": "band gap", "method": {"name": "HSE06, without phonons or spin–orbit coupling, but for the values that name the coupling", "program": "dft"}, "values": {"band_gap_eV": 6.58, "gap_type": "direct", "valence_top_at": "Γ", "conduction_bottom_at": "Γ", "least_direct_gap_eV": 6.58, "band_gap_with_spin_orbit_eV": 6.58}, "structure": {"cell": {"a": 8.273}, "sites": [["Al", "4a", 0, 0, 0], ["Nb", "4c", 0.25, 0.25, 0.25], ["O", "16e", 0.1219, 0.1219, 0.1219]], "relaxed_in": "r²SCAN", "starting_structure": "a calculated one from the Alexandria database"}, "ground_state": {"method": "r²SCAN", "program": "dft", "energy_above_hull_meV_per_atom": 116, "band_gap_eV": 5.47, "magnetic_order": "none"}, "notes_on_the_results": {"notes": ["The valence bands are as high at L, to within 0.01 eV.", "Spin–orbit coupling doesn't change the gap in r²SCAN on this structure, and so is taken not to change HSE06's.", "The remaining notes are on the crystal's structure and ground state.", "The crystal lies 116 meV per atom above another structure of this formula, one from the Materials Project in space group C2/m."], "on_the_method": {"known_error": "In our tests on 35 oxides of early transition metals to which it gave over 4 eV, HSE06's gap was always wider than the measured one, mostly an edge of absorption, by 1.0 eV on average."}}, "run_times": {"this_property": ["HSE06 single point (6 atoms, 4×4×4 k-mesh): 6 s on 16 vCPUs (AMD EPYC).", "r²SCAN+SOC single point with band energies (6 atoms, 4×4×4 k-mesh, with a search for the band edges over many further k-points): 8 s on 16 vCPUs (Intel Xeon).", "Together these used 3.7 vCPU-minutes.", "Of these, the runs added for a study of the band edges with spin–orbit coupling (methods run: r²SCAN+SOC) used 2.1 vCPU-minutes.", "A calculation may also rest on runs that weren't added for it."]}}